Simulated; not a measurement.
{"formula": "CaCrSi4O10", "space_group": "P4/ncc", "property": "infrared spectrum", "method": {"name": "r²SCAN+U (U = 1 eV on Cr), from the harmonic vibrations at Γ and the Born charges, with those charges from Berry phases, and with the electronic permittivity in HSE06", "program": "dft", "known_error": "In our tests of r²SCAN on 200 measured infrared and Raman lines of 41 crystals, half of the frequencies were within 1.6% and nine in ten within 7%, soft ones worst, but no intensity was compared with a measurement; none of those tests was on a magnet."}, "notes": ["In our tests HSE06's electronic permittivity was 5% below the measured one in MnO, and 7 to 25% below PBEsol+U's in four oxides.", "By symmetry, the optical modes are 11A1g + 12B1g + 11B2g + 25Eg, seen in Raman spectra alone; 12A2u + 24Eu, seen in infrared spectra alone; and 12A1u + 12A2g + 11B1u + 10B2u, seen in neither.", "Only a few kinds of bond are examined in naming a mode's motion, so it may also stretch others.", "The lines are at their harmonic, transverse frequencies. Stability away from Γ wasn't calculated. Intensities are areas, averaged over directions and for a mole of the formula as it's written. A relative one has the largest as 100, and is null where symmetry forbids the line. Brackets give the direction of the field that is absorbed. Only the main shares of the kinetic energy are given.", "The remaining notes are on the crystal's structure and ground state.", "In our tests on oxides, the gap in r²SCAN with a U missed measured ones by 0.5 eV on average, and was about as often too wide as too narrow.", "r²SCAN+U can choose the wrong magnetic order, or give one to a crystal that really has none."], "caution": "The crystal's structure or ground state is in some doubt; see the notes after the results.", "structure": {"origin_choice": 2, "cell": {"a": 7.389, "c": 15.155}, "sites": [["Ca", "4b", 0.75, 0.25, 0], ["Cr", "4c", 0.25, 0.25, 0.0795], ["Si", "16g", 0.0022, 0.0781, 0.3526], ["O", "8f", 0.5428, 0.4572, 0.25], ["O", "16g", 0.0004, 0.1457, 0.0815], ["O", "16g", 0.0004, 0.2043, 0.8729]], "relaxed_in": "r²SCAN+U (U = 1 eV on Cr)", "starting_structure": "a measured one from the Crystallography Open Database"}, "values": {"infrared_active_lines": 36, "strongest_line_cm-1": 1059, "its_intensity_km_per_mol": 2587, "total_intensity_km_per_mol": 12409, "highest_polar_longitudinal_frequency_cm-1": 1288, "lines": [{"frequency_cm-1": 44, "symmetry": "Eg", "relative_intensity": null, "raman_active": true, "kinetic_energy": "O 49%, Si 33%"}, {"frequency_cm-1": 65, "symmetry": "Eu (⊥ c)", "relative_intensity": 0, "raman_active": false, "kinetic_energy": "O 69%, Si 25%"}, {"frequency_cm-1": 66, "symmetry": "B2g", "relative_intensity": null, "raman_active": true, "kinetic_energy": "O 97%"}, {"frequency_cm-1": 70, "symmetry": "B1u", "relative_intensity": null, "raman_active": false, "kinetic_energy": "O 91%"}, {"frequency_cm-1": 73, "symmetry": "B2u", "relative_intensity": null, "raman_active": false, "kinetic_energy": "O 100%"}, {"frequency_cm-1": 79, "symmetry": "Eg", "relative_intensity": null, "raman_active": true, "kinetic_energy": "O 82%"}, {"frequency_cm-1": 82, "symmetry": "A2g", "relative_intensity": null, "raman_active": false, "kinetic_energy": "O 81%"}, {"frequency_cm-1": 82, "symmetry": "A2u (∥ c)", "relative_intensity": 0, "raman_active": false, "kinetic_energy": "O 78%"}, {"frequency_cm-1": 83, "symmetry": "B1g", "relative_intensity": null, "raman_active": true, "kinetic_energy": "O 80%"}, {"frequency_cm-1": 92, "symmetry": "Eu (⊥ c)", "relative_intensity": 0, "raman_active": false, "kinetic_energy": "O 39%, Si 21%, Ca 20%"}, {"frequency_cm-1": 96, "symmetry": "Eu (⊥ c)", "relative_intensity": 0, "raman_active": false, "kinetic_energy": "O 90%"}, {"frequency_cm-1": 100, "symmetry": "Eg", "relative_intensity": null, "raman_active": true, "kinetic_energy": "O 64%, Si 19%"}, {"frequency_cm-1": 103, "symmetry": "A2g", "relative_intensity": null, "raman_active": false, "kinetic_energy": "O 38%, Cr 34%, Si 28%"}, {"frequency_cm-1": 107, "symmetry": "B1g", "relative_intensity": null, "raman_active": true, "kinetic_energy": "O 74%, Ca 17%"}, {"frequency_cm-1": 115, "symmetry": "Eg", "relative_intensity": null, "raman_active": true, "kinetic_energy": "O 42%, Si 22%, Cr 18%"}, {"frequency_cm-1": 119, "symmetry": "B2g", "relative_intensity": null, "raman_active": true, "kinetic_energy": "O 89%"}, {"frequency_cm-1": 120, "symmetry": "B2u", "relative_intensity": null, "raman_active": false, "kinetic_energy": "O 90%"}, {"frequency_cm-1": 131, "symmetry": "A1u", "relative_intensity": null, "raman_active": false, "kinetic_energy": "Cr 62%, O 25%"}, {"frequency_cm-1": 132, "symmetry": "B1u", "relative_intensity": null, "raman_active": false, "kinetic_energy": "O 86%"}, {"frequency_cm-1": 136, "symmetry": "A1g", "relative_intensity": null, "raman_active": true, "kinetic_energy": "Cr 85%"}, {"frequency_cm-1": 150, "symmetry": "A1u", "relative_intensity": null, "raman_active": false, "kinetic_energy": "O 40%, Cr 28%, Si 22%"}, {"frequency_cm-1": 163, "symmetry": "A1g", "relative_intensity": null, "raman_active": true, "kinetic_energy": "O 59%, Si 31%"}, {"frequency_cm-1": 165, "symmetry": "A2u (∥ c)", "relative_intensity": 0, "raman_active": false, "kinetic_energy": "Cr 52%, Ca 23%, O 22%"}, {"frequency_cm-1": 177, "symmetry": "A2g", "relative_intensity": null, "raman_active": false, "kinetic_energy": "Cr 54%, O 31%"}, {"frequency_cm-1": 184, "symmetry": "Eg", "relative_intensity": null, "raman_active": true, "kinetic_energy": "Ca 73%"}, {"frequency_cm-1": 186, "symmetry": "B2g", "relative_intensity": null, "raman_active": true, "kinetic_energy": "Ca 88%"}, {"frequency_cm-1": 189, "symmetry": "Eu (⊥ c)", "relative_intensity": 10, "raman_active": false, "kinetic_energy": "Ca 77%"}, {"frequency_cm-1": 190, "symmetry": "A2u (∥ c)", "relative_intensity": 6, "raman_active": false, "kinetic_energy": "O 44%, Ca 19%, Cr 19%"}, {"frequency_cm-1": 202, "symmetry": "B1g", "relative_intensity": null, "raman_active": true, "kinetic_energy": "Ca 53%, O 34%"}, {"frequency_cm-1": 202, "symmetry": "Eg", "relative_intensity": null, "raman_active": true, "kinetic_energy": "Ca 57%, O 31%"}, {"frequency_cm-1": 211, "symmetry": "Eu (⊥ c)", "relative_intensity": 1, "raman_active": false, "kinetic_energy": "Ca 62%, O 28%"}, {"frequency_cm-1": 225, "symmetry": "B1u", "relative_intensity": null, "raman_active": false, "kinetic_energy": "O 55%, Si 45%"}, {"frequency_cm-1": 226, "symmetry": "A1u", "relative_intensity": null, "raman_active": false, "kinetic_energy": "Ca 49%, O 43%"}, {"frequency_cm-1": 236, "symmetry": "B1g", "relative_intensity": null, "raman_active": true, "kinetic_energy": "O 42%, Si 39%, Ca 19%"}, {"frequency_cm-1": 236, "symmetry": "A1u", "relative_intensity": null, "raman_active": false, "kinetic_energy": "O 74%, Ca 21%"}, {"frequency_cm-1": 242, "symmetry": "A2g", "relative_intensity": null, "raman_active": false, "kinetic_energy": "O 68%, Si 32%"}, {"frequency_cm-1": 243, "symmetry": "Eu (⊥ c)", "relative_intensity": 1, "raman_active": false, "kinetic_energy": "O 60%, Cr 25%"}, {"frequency_cm-1": 246, "symmetry": "A1g", "relative_intensity": null, "raman_active": true, "kinetic_energy": "O 95%"}, {"frequency_cm-1": 247, "symmetry": "Eg", "relative_intensity": null, "raman_active": true, "kinetic_energy": "O 50%, Cr 34%"}, {"frequency_cm-1": 270, "symmetry": "Eu (⊥ c)", "relative_intensity": 0, "raman_active": false, "kinetic_energy": "O 48%, Cr 40%"}, {"frequency_cm-1": 273, "symmetry": "A2u (∥ c)", "relative_intensity": 5, "raman_active": false, "kinetic_energy": "O 50%, Ca 40%"}, {"frequency_cm-1": 274, "symmetry": "Eg", "relative_intensity": null, "raman_active": true, "kinetic_energy": "O 56%, Cr 30%"}, {"frequency_cm-1": 287, "symmetry": "B2u", "relative_intensity": null, "raman_active": false, "kinetic_energy": "O 94%"}, {"frequency_cm-1": 289, "symmetry": "Eu (⊥ c)", "relative_intensity": 2, "raman_active": false, "kinetic_energy": "O 63%, Cr 30%"}, {"frequency_cm-1": 296, "symmetry": "Eg", "relative_intensity": null, "raman_active": true, "kinetic_energy": "O 88%"}, {"frequency_cm-1": 297, "symmetry": "Eu (⊥ c)", "relative_intensity": 0, "raman_active": false, "kinetic_energy": "O 90%"}, {"frequency_cm-1": 313, "symmetry": "Eg", "relative_intensity": null, "raman_active": true, "kinetic_energy": "O 75%, Cr 18%"}, {"frequency_cm-1": 316, "symmetry": "B2g", "relative_intensity": null, "raman_active": true, "kinetic_energy": "O 89%"}, {"frequency_cm-1": 318, "symmetry": "Eu (⊥ c)", "relative_intensity": 0, "raman_active": false, "kinetic_energy": "O 86%"}, {"frequency_cm-1": 320, "symmetry": "B1g", "relative_intensity": null, "raman_active": true, "kinetic_energy": "O 95%"}, {"frequency_cm-1": 320, "symmetry": "B1u", "relative_intensity": null, "raman_active": false, "kinetic_energy": "O 97%"}, {"frequency_cm-1": 324, "symmetry": "Eg", "relative_intensity": null, "raman_active": true, "kinetic_energy": "O 88%"}, {"frequency_cm-1": 333, "symmetry": "B2u", "relative_intensity": null, "raman_active": false, "kinetic_energy": "Si 59%, O 41%"}, {"frequency_cm-1": 339, "symmetry": "A2u (∥ c)", "relative_intensity": 4, "raman_active": false, "kinetic_energy": "O 49%, Si 47%"}, {"frequency_cm-1": 343, "symmetry": "B2g", "relative_intensity": null, "raman_active": true, "kinetic_energy": "Si 56%, O 39%"}, {"frequency_cm-1": 343, "symmetry": "Eu (⊥ c)", "relative_intensity": 0, "raman_active": false, "kinetic_energy": "O 80%"}, {"frequency_cm-1": 348, "symmetry": "A2g", "relative_intensity": null, "raman_active": false, "kinetic_energy": "O 62%, Si 38%"}, {"frequency_cm-1": 352, "symmetry": "A1g", "relative_intensity": null, "raman_active": true, "kinetic_energy": "O 89%"}, {"frequency_cm-1": 354, "symmetry": "A1u", "relative_intensity": null, "raman_active": false, "kinetic_energy": "O 87%"}, {"frequency_cm-1": 360, "symmetry": "Eg", "relative_intensity": null, "raman_active": true, "kinetic_energy": "O 80%"}, {"frequency_cm-1": 370, "symmetry": "B1u", "relative_intensity": null, "raman_active": false, "kinetic_energy": "O 62%, Si 38%"}, {"frequency_cm-1": 372, "symmetry": "A1g", "relative_intensity": null, "raman_active": true, "kinetic_energy": "O 67%, Si 32%"}, {"frequency_cm-1": 381, "symmetry": "A1u", "relative_intensity": null, "raman_active": false, "kinetic_energy": "O 54%, Si 35%"}, {"frequency_cm-1": 383, "symmetry": "B1u", "relative_intensity": null, "raman_active": false, "kinetic_energy": "O 65%, Si 35%"}, {"frequency_cm-1": 384, "symmetry": "B1g", "relative_intensity": null, "raman_active": true, "kinetic_energy": "O 74%, Si 26%"}, {"frequency_cm-1": 391, "symmetry": "B1g", "relative_intensity": null, "raman_active": true, "kinetic_energy": "O 61%, Si 35%"}, {"frequency_cm-1": 406, "symmetry": "Eg", "relative_intensity": null, "raman_active": true, "kinetic_energy": "O 70%, Si 21%"}, {"frequency_cm-1": 408, "symmetry": "Eu (⊥ c)", "relative_intensity": 9, "raman_active": false, "kinetic_energy": "O 69%, Si 21%"}, {"frequency_cm-1": 414, "symmetry": "B2u", "relative_intensity": null, "raman_active": false, "kinetic_energy": "O 96%"}, {"frequency_cm-1": 415, "symmetry": "B2g", "relative_intensity": null, "raman_active": true, "kinetic_energy": "O 97%"}, {"frequency_cm-1": 416, "symmetry": "A2u (∥ c)", "relative_intensity": 2, "raman_active": false, "kinetic_energy": "O 88%"}, {"frequency_cm-1": 420, "symmetry": "A2g", "relative_intensity": null, "raman_active": false, "kinetic_energy": "O 90%"}, {"frequency_cm-1": 421, "symmetry": "Eu (⊥ c)", "relative_intensity": 22, "raman_active": false, "kinetic_energy": "O 64%, Si 31%"}, {"frequency_cm-1": 421, "symmetry": "A1u", "relative_intensity": null, "raman_active": false, "kinetic_energy": "O 73%, Si 25%"}, {"frequency_cm-1": 422, "symmetry": "A1g", "relative_intensity": null, "raman_active": true, "kinetic_energy": "O 73%, Si 26%"}, {"frequency_cm-1": 429, "symmetry": "Eg", "relative_intensity": null, "raman_active": true, "kinetic_energy": "O 63%, Si 29%"}, {"frequency_cm-1": 434, "symmetry": "Eu (⊥ c)", "relative_intensity": 0, "raman_active": false, "kinetic_energy": "O 82%"}, {"frequency_cm-1": 435, "symmetry": "Eg", "relative_intensity": null, "raman_active": true, "kinetic_energy": "O 80%"}, {"frequency_cm-1": 448, "symmetry": "B2g", "relative_intensity": null, "raman_active": true, "kinetic_energy": "O 90%"}, {"frequency_cm-1": 470, "symmetry": "B2u", "relative_intensity": null, "raman_active": false, "kinetic_energy": "O 86%"}, {"frequency_cm-1": 472, "symmetry": "A1g", "relative_intensity": null, "raman_active": true, "kinetic_energy": "O 85%"}, {"frequency_cm-1": 475, "symmetry": "Eu (⊥ c)", "relative_intensity": 31, "raman_active": false, "kinetic_energy": "O 65%, Si 27%"}, {"frequency_cm-1": 477, "symmetry": "Eg", "relative_intensity": null, "raman_active": true, "kinetic_energy": "O 63%, Si 28%"}, {"frequency_cm-1": 480, "symmetry": "B1g", "relative_intensity": null, "raman_active": true, "kinetic_energy": "O 81%, Si 19%"}, {"frequency_cm-1": 483, "symmetry": "A1u", "relative_intensity": null, "raman_active": false, "kinetic_energy": "O 85%"}, {"frequency_cm-1": 496, "symmetry": "A2g", "relative_intensity": null, "raman_active": false, "kinetic_energy": "O 91%"}, {"frequency_cm-1": 496, "symmetry": "B1u", "relative_intensity": null, "raman_active": false, "kinetic_energy": "O 81%, Si 19%"}, {"frequency_cm-1": 499, "symmetry": "A2u (∥ c)", "relative_intensity": 1, "raman_active": false, "kinetic_energy": "O 88%"}, {"frequency_cm-1": 520, "symmetry": "Eu (⊥ c)", "relative_intensity": 17, "raman_active": false, "kinetic_energy": "O 59%, Si 25%, Cr 15%"}, {"frequency_cm-1": 535, "symmetry": "Eg", "relative_intensity": null, "raman_active": true, "kinetic_energy": "O 58%, Si 24%, Cr 17%"}, {"frequency_cm-1": 547, "symmetry": "A2u (∥ c)", "relative_intensity": 22, "raman_active": false, "kinetic_energy": "O 74%, Si 26%"}, {"frequency_cm-1": 556, "symmetry": "A1u", "relative_intensity": null, "raman_active": false, "kinetic_energy": "O 62%, Si 38%"}, {"frequency_cm-1": 566, "symmetry": "A2g", "relative_intensity": null, "raman_active": false, "kinetic_energy": "O 53%, Si 47%"}, {"frequency_cm-1": 567, "symmetry": "A1g", "relative_intensity": null, "raman_active": true, "kinetic_energy": "O 65%, Si 35%"}, {"frequency_cm-1": 570, "symmetry": "A2u (∥ c)", "relative_intensity": 12, "raman_active": false, "kinetic_energy": "Si 59%, O 41%"}, {"frequency_cm-1": 596, "symmetry": "Eu (⊥ c)", "relative_intensity": 3, "raman_active": false, "kinetic_energy": "Si 54%, O 39%"}, {"frequency_cm-1": 598, "symmetry": "Eg", "relative_intensity": null, "raman_active": true, "kinetic_energy": "Si 54%, O 39%"}, {"frequency_cm-1": 609, "symmetry": "A2g", "relative_intensity": null, "raman_active": false, "kinetic_energy": "O 68%, Si 31%"}, {"frequency_cm-1": 655, "symmetry": "B2u", "relative_intensity": null, "raman_active": false, "kinetic_energy": "Si 75%, O 25%"}, {"frequency_cm-1": 658, "symmetry": "B2g", "relative_intensity": null, "raman_active": true, "kinetic_energy": "Si 75%, O 25%"}, {"frequency_cm-1": 660, "symmetry": "Eg", "relative_intensity": null, "raman_active": true, "kinetic_energy": "Si 68%, O 31%"}, {"frequency_cm-1": 660, "symmetry": "Eu (⊥ c)", "relative_intensity": 24, "raman_active": false, "kinetic_energy": "Si 67%, O 31%"}, {"frequency_cm-1": 752, "symmetry": "Eu (⊥ c)", "relative_intensity": 3, "raman_active": false, "kinetic_energy": "Si 88%", "motion": "stretches Si–O"}, {"frequency_cm-1": 754, "symmetry": "Eg", "relative_intensity": null, "raman_active": true, "kinetic_energy": "Si 87%"}, {"frequency_cm-1": 762, "symmetry": "B1g", "relative_intensity": null, "raman_active": true, "kinetic_energy": "Si 81%, O 18%", "motion": "stretches Si–O"}, {"frequency_cm-1": 771, "symmetry": "B1u", "relative_intensity": null, "raman_active": false, "kinetic_energy": "Si 77%, O 23%", "motion": "stretches Si–O"}, {"frequency_cm-1": 773, "symmetry": "B2g", "relative_intensity": null, "raman_active": true, "kinetic_energy": "Si 80%, O 20%", "motion": "stretches Si–O"}, {"frequency_cm-1": 777, "symmetry": "A1g", "relative_intensity": null, "raman_active": true, "kinetic_energy": "Si 83%, O 17%"}, {"frequency_cm-1": 782, "symmetry": "B2u", "relative_intensity": null, "raman_active": false, "kinetic_energy": "Si 75%, O 25%", "motion": "stretches Si–O"}, {"frequency_cm-1": 792, "symmetry": "A1u", "relative_intensity": null, "raman_active": false, "kinetic_energy": "Si 83%, O 17%"}, {"frequency_cm-1": 982, "symmetry": "B1g", "relative_intensity": null, "raman_active": true, "kinetic_energy": "O 73%, Si 27%", "motion": "stretches Si–O"}, {"frequency_cm-1": 986, "symmetry": "B1u", "relative_intensity": null, "raman_active": false, "kinetic_energy": "O 73%, Si 27%", "motion": "stretches Si–O"}, {"frequency_cm-1": 998, "symmetry": "Eg", "relative_intensity": null, "raman_active": true, "kinetic_energy": "O 63%, Si 37%", "motion": "stretches Si–O"}, {"frequency_cm-1": 999, "symmetry": "Eu (⊥ c)", "relative_intensity": 78, "raman_active": false, "kinetic_energy": "O 63%, Si 37%", "motion": "stretches Si–O"}, {"frequency_cm-1": 1003, "symmetry": "B2g", "relative_intensity": null, "raman_active": true, "kinetic_energy": "O 61%, Si 39%", "motion": "stretches Si–O"}, {"frequency_cm-1": 1008, "symmetry": "B2u", "relative_intensity": null, "raman_active": false, "kinetic_energy": "O 61%, Si 39%", "motion": "stretches Si–O"}, {"frequency_cm-1": 1009, "symmetry": "Eu (⊥ c)", "relative_intensity": 18, "raman_active": false, "kinetic_energy": "O 61%, Si 39%", "motion": "stretches Si–O"}, {"frequency_cm-1": 1010, "symmetry": "Eg", "relative_intensity": null, "raman_active": true, "kinetic_energy": "O 60%, Si 40%", "motion": "stretches Si–O"}, {"frequency_cm-1": 1022, "symmetry": "A2u (∥ c)", "relative_intensity": 6, "raman_active": false, "kinetic_energy": "O 76%, Si 24%", "motion": "stretches Si–O"}, {"frequency_cm-1": 1022, "symmetry": "A2g", "relative_intensity": null, "raman_active": false, "kinetic_energy": "O 76%, Si 24%", "motion": "stretches Si–O"}, {"frequency_cm-1": 1025, "symmetry": "A1g", "relative_intensity": null, "raman_active": true, "kinetic_energy": "O 76%, Si 24%", "motion": "stretches Si–O"}, {"frequency_cm-1": 1027, "symmetry": "A1u", "relative_intensity": null, "raman_active": false, "kinetic_energy": "O 78%, Si 22%", "motion": "stretches Si–O"}, {"frequency_cm-1": 1058, "symmetry": "Eg", "relative_intensity": null, "raman_active": true, "kinetic_energy": "O 79%, Si 21%", "motion": "stretches Si–O"}, {"frequency_cm-1": 1059, "symmetry": "Eu (⊥ c)", "relative_intensity": 100, "raman_active": false, "kinetic_energy": "O 79%, Si 21%", "motion": "stretches Si–O"}, {"frequency_cm-1": 1061, "symmetry": "B1g", "relative_intensity": null, "raman_active": true, "kinetic_energy": "O 82%, Si 18%", "motion": "stretches Si–O"}, {"frequency_cm-1": 1061, "symmetry": "B1u", "relative_intensity": null, "raman_active": false, "kinetic_energy": "O 82%, Si 18%", "motion": "stretches Si–O"}, {"frequency_cm-1": 1067, "symmetry": "A2g", "relative_intensity": null, "raman_active": false, "kinetic_energy": "O 68%, Si 32%", "motion": "stretches Si–O"}, {"frequency_cm-1": 1073, "symmetry": "A2u (∥ c)", "relative_intensity": 17, "raman_active": false, "kinetic_energy": "O 65%, Si 35%", "motion": "stretches Si–O"}, {"frequency_cm-1": 1078, "symmetry": "A1g", "relative_intensity": null, "raman_active": true, "kinetic_energy": "O 62%, Si 38%", "motion": "stretches Si–O"}, {"frequency_cm-1": 1092, "symmetry": "A1u", "relative_intensity": null, "raman_active": false, "kinetic_energy": "O 62%, Si 38%", "motion": "stretches Si–O"}, {"frequency_cm-1": 1108, "symmetry": "Eu (⊥ c)", "relative_intensity": 0, "raman_active": false, "kinetic_energy": "O 80%, Si 20%", "motion": "stretches Si–O"}, {"frequency_cm-1": 1111, "symmetry": "Eg", "relative_intensity": null, "raman_active": true, "kinetic_energy": "O 80%, Si 19%", "motion": "stretches Si–O"}, {"frequency_cm-1": 1114, "symmetry": "B2g", "relative_intensity": null, "raman_active": true, "kinetic_energy": "O 85%, Si 15%", "motion": "stretches Si–O"}, {"frequency_cm-1": 1115, "symmetry": "B2u", "relative_intensity": null, "raman_active": false, "kinetic_energy": "O 84%, Si 16%", "motion": "stretches Si–O"}, {"frequency_cm-1": 1153, "symmetry": "B1g", "relative_intensity": null, "raman_active": true, "kinetic_energy": "O 86%", "motion": "stretches Si–O"}, {"frequency_cm-1": 1153, "symmetry": "B1u", "relative_intensity": null, "raman_active": false, "kinetic_energy": "O 85%", "motion": "stretches Si–O"}, {"frequency_cm-1": 1168, "symmetry": "Eu (⊥ c)", "relative_intensity": 6, "raman_active": false, "kinetic_energy": "O 84%, Si 16%", "motion": "stretches Si–O"}, {"frequency_cm-1": 1176, "symmetry": "Eg", "relative_intensity": null, "raman_active": true, "kinetic_energy": "O 83%, Si 17%", "motion": "stretches Si–O"}, {"frequency_cm-1": 1196, "symmetry": "A2u (∥ c)", "relative_intensity": 76, "raman_active": false, "kinetic_energy": "O 80%, Si 20%", "motion": "stretches Si–O"}, {"frequency_cm-1": 1285, "symmetry": "A2g", "relative_intensity": null, "raman_active": false, "kinetic_energy": "O 73%, Si 27%", "motion": "stretches Si–O"}]}, "ground_state": {"method": "r²SCAN+U", "program": "dft", "energy_above_hull_meV_per_atom": 24, "magnetic_order": "antiferromagnetic", "kind_of_order_is_decided_in_this_method": false}, "notes_on_the_results": {"notes": ["The Born charges, as means over directions and each element's atoms, are 2.46 for Ca, 1.96 for Cr, 3.38 for Si and −1.79 for O. A line's dipole needn't follow from the mean Born charges, since their principal values run from 0.72 to 2.59 for Cr and from −3.23 to −1.05 for O.", "The remaining notes are on the crystal's structure and ground state.", "The lowest calculated mixture of competing phases rests on the fitted energy of Cr, with which that metal's compounds are usually off by 0.1 eV for each of its atoms, and seldom by over 0.3. Alloys and other metal-rich compounds of Cr are left out in r²SCAN+U, and one of them might lower the mixture.", "The magnetic order is undecided, since the lowest states are too close to rank with confidence.", "The gap depends on the order: in r²SCAN+U and on the same k-points, another state, with a net moment of 2.0 μB per formula unit, has a gap that is 0.14 eV narrower."]}, "run_times": {"this_property": ["r²SCAN+U finite-difference Γ-point phonons with their ground state (64 atoms, 18 k-points, spin-polarised): 1.8 h on 16 vCPUs (AMD EPYC).", "r²SCAN+U single point with Berry-phase polarisation, 28 runs (64 atoms, 18 k-points, spin-polarised): 3.2 to 8.4 min each on 16 vCPUs (AMD EPYC), summing to 2.5 h.", "HSE06 single point (64 atoms, 4 k-points, spin-polarised): 6.4 min on 16 vCPUs (AMD EPYC).", "HSE06 DFPT permittivity and Born charges with their ground state (64 atoms, 4 k-points, spin-polarised): 35 min on 32 vCPUs (Intel Xeon).", "Together these used 89 vCPU-hours."]}}